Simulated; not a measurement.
{"formula": "EuZn2P2", "space_group": "P-3m1", "property": "band gap", "method": {"name": "HSE06, without phonons or spin–orbit coupling", "program": "our DFT code", "known_error": "In our tests on three rock-salt chalcogenides of divalent europium, HSE06's gap was 1 to 1.5 eV narrower than the measured one, and we have no test on its other compounds."}, "notes": ["The least direct gap is taken within one spin.", "With divalent europium this gap depends on the code: VASP's is usually about 0.3 eV narrower than our DFT code's.", "HSE06 with spin–orbit coupling isn't set up here for magnets.", "The remaining notes are on the crystal's structure and ground state.", "r²SCAN can make the volume of a compound of divalent Eu 5% too small.", "r²SCAN can choose the wrong magnetic order in a metal."], "caution": "The crystal's structure or ground state is in some doubt; see the notes after the results.", "values": {"band_gap_eV": 0.55, "gap_type": "indirect", "valence_top_at": "Γ", "conduction_bottom_at": "M", "least_direct_gap_eV": 1.27, "least_direct_gap_at": "L", "band_gap_with_spin_orbit_eV": null}, "structure": {"cell": {"a": 4.059, "c": 6.89}, "sites": [["Eu", "1a", 0, 0, 0], ["Zn", "2d", "1/3", "2/3", 0.3666], ["P", "2d", "1/3", "2/3", 0.7306]], "relaxed_in": "r²SCAN", "starting_structure": "a calculated one from the Materials Project"}, "ground_state": {"method": "r²SCAN", "program": "our DFT code", "energy_above_hull_meV_per_atom": 0, "band_gap_eV": 0.0, "magnetic_order": "ferromagnetic", "kind_of_order_is_decided_in_this_method": false}, "notes_on_the_results": {"notes": ["Both edges belong to the majority spin.", "The structure was relaxed as a metal's, since r²SCAN leaves it no gap.", "The remaining notes are on the crystal's structure and ground state.", "The magnetic order is undecided, since the lowest states are too close to rank with confidence.", "r²SCAN puts europium's filled 4f states too high, which often closes a gap, and then makes its magnetic order unreliable. In that functional the crystal's electrons nearly fill whole bands, so the real one may well be a semiconductor."]}, "run_times": {"this_property": ["Our DFT code, HSE06 single point with band energies (5 atoms, 196 k-points, bands at 8 k-points, spin-polarised): 29 s on 16 vCPUs (AMD EPYC).", "Our DFT code, PBEsol+U single point, 2 runs (5 atoms, 36 k-points, spin-polarised): 5 to 6 s each on 4 vCPUs (AMD EPYC).", "Our DFT code, PBEsol+U search for the lowest filling of the orbitals (5 atoms, 36 k-points, spin-polarised, light settings): 4 s on 4 vCPUs (AMD EPYC).", "Our DFT code, HSE06 single point with band energies (5 atoms, 196 k-points, bands at 8 k-points, spin-polarised): 2.3 min on 16 vCPUs (AMD EPYC).", "Together these used 46 vCPU-minutes."]}}